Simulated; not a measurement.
{"formula": "YFe3", "space_group": "R-3m", "property": "relaxed structure and ground state", "method": {"name": "BEEF-vdW", "program": "VASP 6.6.1", "in_general": "The crystal is relaxed with density functional theory in VASP, a plane-wave PAW code, using BEEF-vdW, a nonlocal van der Waals functional that was trained on molecules, solids and surfaces, with spin. DFT starts from a learned potential's guess (PET-MAD or PET-OMat) where that lies near the starting structure, and from the starting structure too where the guess goes far. A few collinear magnetic orders are tried wherever a moment survives, and the relaxation keeps the starting symmetry unless such an order lowers it. All this is at 0 K, for perfectly ordered crystals, without zero-point energy, spin–orbit coupling or a Hubbard U. VASP gives the energies, forces and stresses, and our own optimiser moves the atoms and the cell, with the stress corrected for the finite cutoff."}, "values": {"volume_Å3_per_atom": 15.71, "density_g_per_cm3": 6.77, "formation_energy_eV_per_atom": -0.077, "band_gap_eV": 0.0, "magnetic_order": "ferromagnetic", "net_spin_moment_μB_per_formula_unit": 6.07, "largest_atomic_spin_moment_μB": 2.46}, "structure": {"cell": {"a": 5.165, "c": 24.488}, "sites": [["Y", "3a", 0, 0, 0], ["Y", "6c", 0, 0, 0.1423], ["Fe", "3b", 0, 0, 0.5], ["Fe", "6c", 0, 0, 0.3328], ["Fe", "18h", 0.166, 0.834, 0.4142]], "relaxed_in": "BEEF-vdW", "starting_structure": "a calculated one from the Materials Project", "before_relaxation": {"space_group": "R-3m", "cell": {"a": 5.147, "c": 24.315}, "sites": [["Y", "3a", 0, 0, 0], ["Y", "6c", 0, 0, 0.142], ["Fe", "3b", 0, 0, 0.5], ["Fe", "6c", 0, 0, 0.3326], ["Fe", "18h", 0.166, 0.834, 0.4143]]}}, "notes_on_the_results": {"notes": ["Relaxed YFe₃: space group R-3m, 12 atoms in the primitive cell, 15.71 Å³ per atom, 6.77 g/cm³", "Neighbours: Y1 has 18 Fe (6 at 2.98 and 12 at 3.25 Å) and 2 Y at 3.48 Å. Y2 has 12 Fe (6 at 2.99, 3 at 3.04 and 3 at 3.09 Å) and 4 Y (3 at 3.21 and 1 at 3.48 Å). Fe1 has 6 Fe at 2.57 Å and 6 Y at 3.04 Å [icosahedron]. Fe2 has 9 Fe (3 at 2.47, 3 at 2.49 and 3 at 2.98 Å) and 3 Y at 2.98 Å. Fe3 has 7 Fe at 2.47 to 2.59 Å and 5 Y (2 at 2.99, 1 at 3.09 and 2 at 3.25 Å) [icosahedron].", "Formation energy: −0.077 eV per atom, from hcp Y (space group P6_3/mmc) and ferromagnetic bcc Fe (space group Im-3m).", "Magnetism: ferromagnetic, with a net moment of 6.07 μB per formula unit (μ₀M = 1.126 T). The moments within atomic spheres, whose radii are about 0.4 of each atom's shortest bond and so grow with it, are Y1 −0.31, Y2 −0.40, Fe1 2.21, Fe2 2.46, Fe3 2.37 μB. The opposed moments on Y are too small to count in the order's name, and over 0.5 μB they would make it ferrimagnetic.", "This is the lowest state found from 19 collinear starts (one more did not converge). On the structure relaxed from parallel spins, rougher runs with fewer k-points give the states these energies in meV per Fe, by the share of pairs that are opposed: parallel, 0; half of Fe2–Fe3 at 2.48 Å, none of Fe1–Fe3 at 2.57 Å and all of Fe1–Fe2 at 4.09 Å, +77; half of Fe2–Fe3 at 2.48 Å, none of Fe1–Fe3 at 2.57 Å and none of Fe1–Fe2 at 4.09 Å, +84; all of Fe2–Fe3 at 2.48 Å, none of Fe1–Fe3 at 2.57 Å and all of Fe1–Fe2 at 4.09 Å, +140. With each relaxed and with the full k-points, the best other state lies 69 meV per Fe higher. The list leaves out further states, from +110 up.", "Band gap (BEEF-vdW): none, so it is a metal. The density of states at the Fermi level, averaged over about 0.1 eV, is 0.74 per eV per atom. Its spin polarisation is 51%, in favour of the minority spin."]}, "run_times": {"this_calculation": ["VASP, BEEF-vdW single point, 17 runs (12 atoms): from 1.7 min (36 k-points, spin-polarised, light settings) to 76 min (196 k-points, spin-polarised, light settings) on 16 vCPUs, summing to 3.5 h.", "VASP, BEEF-vdW single point, 6 runs (24 atoms, spin-polarised): from 14 min to 2.3 h (both of those: 98 k-points, light settings) on 32 vCPUs, summing to 5.6 h.", "The learned potential PET-OMat, finite-difference Hessian to precondition DFT's relaxation, 5 runs: from 10 s (12 atoms) to 12 s (24 atoms) on 4 vCPUs, summing to 55 s.", "VASP, BEEF-vdW relaxation, 3 runs (12 atoms, spin-polarised): from 25 min (256 k-points, 3 steps) to 43 min (108 k-points, 10 steps) on 16 vCPUs, summing to 1.7 h.", "VASP, BEEF-vdW relaxation, 2 runs (24 atoms, 64 k-points, spin-polarised): 44 min (6 steps) and 66 min (8 steps) on 32 vCPUs.", "VASP, BEEF-vdW single point, with its SCF unconverged, 2 runs (12 atoms, 196 k-points, spin-polarised, light settings): 2.3 to 3.0 h each on 16 vCPUs (AMD EPYC).", "VASP, check of an input that wasn't run, unfinished: 2 s on 16 vCPUs (AMD EPYC).", "VASP, BEEF-vdW single point with band energies (12 atoms, 256 k-points, bands at 90 k-points, spin-polarised): 19 min on 16 vCPUs (Intel Xeon).", "Together these used 410 vCPU-hours."]}}